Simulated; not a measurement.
{"formula": "Sr2NiZn6", "space_group": "P-3m1", "property": "Bader charges", "method": {"name": "r²SCAN, with Bader's analysis of the density", "program": "our DFT code", "known_error": "In our tests on over 100 crystals, our DFT code's and VASP's mean charges of an element differed by 0.01 e in the median, and by about 0.3 e at most, in perchlorates, where our DFT code's match a calculation with all the electrons."}, "notes": ["A Bader charge is not an oxidation state: in a salt it's usually smaller, and in an alloy it also counts how the atoms share the space.", "Our own script averages the atoms' charges, and gives any maximum of the density on a bond between two like atoms of a non-metal or metalloid to those atoms.", "Electrons between the atoms, as in an electride, count as an atom's unless the density has a maximum there."], "values": {"mean_charges_e": {"Sr": 1.3, "Ni": -0.65, "Zn": -0.33}, "mean_basin_volumes_Å3": {"Sr": 18.7, "Ni": 18.7, "Zn": 20.1}}, "structure": {"cell": {"a": 5.94, "c": 5.777}, "sites": [["Sr", "2d", "1/3", "2/3", 0.1582], ["Ni", "1a", 0, 0, 0], ["Zn", "6i", 0.1628, 0.8372, 0.6745]], "relaxed_in": "r²SCAN", "starting_structure": "a calculated one from the Alexandria database"}, "ground_state": {"method": "r²SCAN", "program": "our DFT code", "energy_above_hull_meV_per_atom": 116, "magnetic_order": "none"}, "run_times": {"this_property": ["Our DFT code, r²SCAN single point with Bader charges (9 atoms, 675 k-points): 36 s on 4 vCPUs (Intel Xeon)."]}}